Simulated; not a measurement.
{"formula": "C11H9BrO4", "space_group": "P2_1", "property": "relaxed structure and formation energy", "method": {"name": "r²SCAN+rVV10", "program": "dft", "known_error": "On molecular and organic crystals with hydrogen in our tests, none with a Hubbard U, it put 14 formation energies 0.1 eV per atom below their measured enthalpies, and made volumes 5% too small, on average. Its competing phases and elements may have used any of our builds. Put on one zero, their energies agreed within 0.13 meV per atom in nine of ten, but about one magnetic run in fifty ended in another state."}, "notes": ["The hull is built from a list of measured and predicted phases of these elements, in the same method. Most of those were relaxed by a learned potential and then loosely by DFT, which in a few left the potential's cell as it was.", "The formation energy leaves out zero-point energy, which matters with so much hydrogen.", "The cohesive energy is relative to free atoms, and not to free molecules.", "An organic compound can lie far above the hull and still keep, since its bonds change only over high barriers.", "The groups are judged by their atoms' distances, and leave out bonds to metals.", "A label such as C1 counts that element's sites, in the structure's order.", "The formation energy is relative to graphite, H₂ molecules, O₂ molecules and solid Br₂.", "Our list of phases has no other structure of this formula, so none was compared.", "In a crystal of molecules, the gap in r²SCAN+rVV10 was typically 35 to 45% narrower than by G₀W₀ in our tests."], "values": {"formation_energy_eV_per_atom": -0.252, "energy_above_hull_meV_per_atom": 308, "cohesive_energy_eV_per_atom": 5.0, "band_gap_eV": 2.24, "gap_is_direct": true, "least_direct_gap_eV": 2.24, "density_g_per_cm3": 1.92, "volume_Å3_per_atom": 9.84, "magnetic_order": "none", "covalent_groups_of_non_metals_per_formula_unit": {"C11H9BrO4": 1}, "dimensions_of_bonding": 0, "is_polar": true, "nearest_neighbours_Å": {"C–H": 1.08, "C–O": 1.22, "C–C": 1.35, "C–Br": 1.89}, "neighbours": {"C1 and C5": "1 O at 1.35 to 1.37 Å and 2 C at 1.37 to 1.39 Å", "C2, C3, C9 and C11": "1 H at 1.08 to 1.09 Å and 2 C at 1.35 to 1.44 Å (C–C–C 116 to 135°)", "C4": "2 H at 1.09 Å (112° apart) and 2 O at 1.44 Å (O–C–O 107°)", "C6": "3 C (1 at 1.41, 1 at 1.42 and 1 at 1.44 Å)", "C7": "2 O at 1.22 and 1.35 Å and 1 C at 1.47 Å", "C8": "3 H at 1.09 Å and 1 O at 1.44 Å", "C10": "2 C at 1.35 and 1.47 Å (123° apart) and 1 Br at 1.89 Å", "H1, H2, H3, H4, H5, H6, H7, H8 and H9": "1 C at 1.08 to 1.09 Å", "O1, O3 and O4": "2 C at 1.35 to 1.44 Å (106 to 114° apart)", "O2": "1 C at 1.22 Å", "Br": "1 C at 1.89 Å"}, "lowest_mixture_of_other_formulas": [{"formula": "(H3O)Br·3H2O", "space_group": "P2_1", "share_of_atoms": 0.56, "formation_energy_eV_per_atom": -0.999, "structure_is_from": "the Materials Project"}, {"formula": "C", "share_of_atoms": 0.44}], "energy_above_that_mixture_meV_per_atom": 308}, "structure": {"cell": {"a": 3.79, "b": 11.102, "c": 11.752, "beta": 95.9}, "sites": [["C", "2a", 0.0257, 0, 0.3398], ["C", "2a", 0.066, 0.5988, 0.5989], ["C", "2a", 0.0713, 0.1035, 0.5154], ["C", "2a", 0.1116, 0.8661, 0.2033], ["C", "2a", 0.2385, 0.9086, 0.3901], ["C", "2a", 0.284, 0.0115, 0.5686], ["C", "2a", 0.3256, 0.5138, 0.1119], ["C", "2a", 0.3855, 0.6727, 0.9837], ["C", "2a", 0.3672, 0.9095, 0.5033], ["C", "2a", 0.4084, 0.469, 0.2296], ["C", "2a", 0.404, 0.033, 0.6873], ["H", "2a", 0.0064, 0.1799, 0.5667], ["H", "2a", 0.0802, 0.2991, 0.832], ["H", "2a", 0.102, 0.6812, 0.959], ["H", "2a", 0.2403, 0.6682, 0.6371], ["H", "2a", 0.3072, 0.8872, 0.1441], ["H", "2a", 0.3255, 0.1207, 0.717], ["H", "2a", 0.5122, 0.7607, 0.9855], ["H", "2a", 0.4644, 0.3377, 0.4607], ["H", "2a", 0.5003, 0.6126, 0.9241], ["O", "2a", 0.0717, 0.4748, 0.7717], ["O", "2a", 0.1646, 0.4574, 0.0345], ["O", "2a", 0.2878, 0.8225, 0.3097], ["O", "2a", 0.4494, 0.6261, 0.0985], ["Br", "2a", 0.2318, 0.3123, 0.2495]], "relaxed_in": "r²SCAN+rVV10", "before_relaxation": {"source": "a measured one from the Crystallography Open Database", "space_group": "P2_1", "cell": {"a": 3.998, "b": 11.14, "c": 12.151, "beta": 98.98}, "sites": [["C", "2a", 0.0372, 0, 0.3508], ["C", "2a", 0.0495, 0.5955, 0.5904], ["C", "2a", 0.0878, 0.0979, 0.5219], ["C", "2a", 0.111, 0.8692, 0.2174], ["C", "2a", 0.248, 0.9091, 0.3993], ["C", "2a", 0.2984, 0.0088, 0.574], ["C", "2a", 0.312, 0.5045, 0.1098], ["C", "2a", 0.376, 0.6655, 0.9867], ["C", "2a", 0.382, 0.9102, 0.5099], ["C", "2a", 0.4052, 0.4611, 0.2276], ["C", "2a", 0.4228, 0.0274, 0.6927], ["H", "2a", 0.0359, 0.1627, 0.5644], ["H", "2a", 0.0517, 0.3092, 0.8146], ["H", "2a", 0.1365, 0.6692, 0.9607], ["H", "2a", 0.1923, 0.6557, 0.6233], ["H", "2a", 0.2641, 0.8852, 0.1646], ["H", "2a", 0.3686, 0.1028, 0.7176], ["H", "2a", 0.4698, 0.7448, 0.9879], ["H", "2a", 0.4777, 0.3488, 0.4582], ["H", "2a", 0.4815, 0.6155, 0.9378], ["O", "2a", 0.0603, 0.4765, 0.7607], ["O", "2a", 0.1656, 0.4475, 0.0347], ["O", "2a", 0.299, 0.8253, 0.3207], ["O", "2a", 0.435, 0.6154, 0.0985], ["Br", "2a", 0.2362, 0.3067, 0.2456]]}}, "measured": ["Measured at an unlisted temperature: a = 3.998 Å, b = 11.140 Å, c = 12.151 Å and β = 98.98° (Journal of the American Chemical Society, 2003; COD 4113573). The relaxed volume is 8.0% smaller. In the measured cell, the relaxed fractional coordinates put every atom but H within 0.19 Å of its measured place, and every H within 0.33 Å. A measured place of H is often rough, above all where it was found with X-rays, which hardly see H and put it too near the atom that it is bonded to."], "notes_on_the_results": {"notes": ["DFT reaches this structure both by itself and after a learned potential has taken the relaxation's first steps. No distortion of lower symmetry was looked for, except any that an order of spins or orbitals brings, so the crystal may be unstable against one.", "Its volume ends 8% smaller than in the measured structure from which it began. The calculation leaves out thermal and zero-point expansion.", "The strongest bonds, judged by their lengths, form separate C₁₁H₉O₄Br groups, and the shortest contact between those is H–H at 2.40 Å. Between atoms other than H it is C–O at 3.05 Å.", "No moments survive from a start with parallel spins.", "The band gap is direct, at Γ. The valence bands are as high at the zone-boundary point k = (0, 0, 0.5), to within 0.01 eV. Here k is in the reciprocal axes of the conventional cell."]}, "run_times": {"relaxation_and_ground_state": ["The learned potential PET-MAD, first guess at the structure, which DFT may not use (50 atoms): 28 s on 4 vCPUs (Intel Xeon).", "r²SCAN+rVV10 single point, 2 runs (50 atoms, 20 k-points, spin-polarised): 15 to 27 s each on 16 vCPUs.", "r²SCAN+rVV10 relaxation, 6 runs (50 atoms): from 9 s (24 k-points, 2 steps) to 43 s (24 k-points, 13 steps) on 16 vCPUs (AMD EPYC), summing to 2.9 min.", "r²SCAN+rVV10 single point with band energies, 3 runs (50 atoms, 24 k-points): from 10 s (bands at 8 k-points) to 36 s (bands at 73 k-points) on 16 vCPUs, summing to 66 s.", "Together these used 76 vCPU-minutes."]}}